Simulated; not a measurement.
{"material": "amorphous C₆₁Si₃₃H₆ at 2.788 g/cm³", "nominal_atomic_percent": {"C": 61.0, "H": 6.0, "Si": 33.0}, "how_its_cells_were_made": "Learned potentials (NEPs) cooled 6 melts of about 103 atoms (starting temperature 4000 K) at 8.7 to 8.8 K/ps, at the stated density. Of several coolings of each, the amorphous one of lowest energy was annealed by the learned potential PET-MAD. The amorphous ones were 4 from the NEP fitted to PBEsol. VASP, in r²SCAN+rVV10 without spin, then relaxed each glass's atoms at 0 K. Springs hindered gas molecules from forming while it was hot. The density is an input. So fast a quench leaves far more dangling bonds than a real film has, and the composition may really crystallise or unmix.", "cells": 4, "density": {"method": "It's an input.", "g_per_cm3": 2.79}, "pressure": {"method": "The static pressure at that density, in r²SCAN+rVV10 by our DFT code.", "known_error": "It was within 1.5 GPa of VASP's in 19 films. It depends on the quench, and isn't a prediction of a deposited film's stress.", "gpa": -1.7}, "thermal_conductivity": {"method": "Calculated by the harmonic theory of Allen and Feldman, in r²SCAN+rVV10 without spin, by our plane-wave PAW DFT code. That relaxed each cell's atoms again at its volume, to 0.003 eV/Å, and found its force constants by perturbation theory, at 500 eV and the k-point (¼, ¼, ¼). They were interpolated to 4×4×4 wavevectors. The long-ranged forces of the Born charges are left out in every cell, where the filled and empty levels at that k-point, which may be a defect's, lie within 0.5 eV, and the levels there are smeared by 0.05 eV. A mode's diffusivity sums its couplings to the others by the heat flux, and we gave that sum's delta function a Gaussian's standard deviation of 2 meV, which is four spacings of the lower half of the modes. The modes have Bose–Einstein statistics, and the structure is frozen at every temperature. Anharmonicity, the long free paths of sound waves, any electrons' heat and a film's interfaces are left out.", "known_error": "It failed its check, and can read far too low. For 17 films of silicon nitride, silicon and carbon at room temperature, it gave a median 0.7 of the measured value, and 0.4 to 1.0 for eight in ten. It told them apart no better than one constant does. Hydrogenated silicon came out at a third of the measured value, and a bulk diamond-like carbon at under a tenth. Three carbon films read 0.8 to 1.5 at room temperature, and 0.4 to 0.9 at 100 K.", "numerical_tests": "In tests on ten networks' cells, more k-points moved the value at 300 K by 1% or less, and the Born charges' forces by up to 3%. Twice the atoms raised silicon's by 11%. VASP's force constants, with our own sum, agreed within about 1% in one cell.", "cautions": ["Some of these results are doubtful; see the notes after them."], "at_300_k_w_per_m_k": 1.29, "its_standard_error_over_the_cells": 0.01, "by_cell_at_300_k_w_per_m_k": {"1": 1.3, "2": 1.25, "3": 1.29, "4": 1.3}, "thermal_diffusivity_at_300_k_mm2_per_s": 0.61, "by_temperature_w_per_m_k": {"100 K": 0.498, "150 K": 0.804, "200 K": 1.03, "250 K": 1.18, "300 K": 1.29, "400 K": 1.42, "500 K": 1.49, "600 K": 1.54}, "notes_on_the_results": {"cautions": ["In every cell, halving or doubling the Gaussian changes the value at 300 K by 11 to 15%.", "In every cell, halving or doubling the Gaussian changes the value at 100 K by 24 to 32%."]}}, "minimum_thermal_conductivity": {"method": "Cahill and Pohl's formula, for comparison, with the speeds of sound from Voigt's averages of VASP's r²SCAN+rVV10 elastic constants. For those a learned potential proposed how the ions follow a strain.", "known_error": "For 17 films, the value at 300 K was a median 0.75 of the measured one, and 0.55 to 1.5 for eight in ten. It told them apart no better than one constant does.", "longitudinal_and_transverse_speeds_km_per_s": [10.9, 6.7], "at_300_k_w_per_m_k": 1.7, "at_high_temperature_w_per_m_k": 2.9}, "thermodynamics": {"method": "Our harmonic sums over the same r²SCAN+rVV10 modes of our DFT code, at constant volume.", "known_error": "They weren't checked against measurements. They leave out anharmonicity, expansion, the glass transition and the configurational entropy.", "heat_capacity_j_per_g_k": {"100 K": 0.143, "150 K": 0.307, "200 K": 0.473, "250 K": 0.625, "300 K": 0.756, "400 K": 0.956, "500 K": 1.09, "600 K": 1.18}, "vibrational_entropy_at_300_k_j_per_k_and_mole_of_atoms": 8.39, "zero_point_energy_mev_per_atom": 128.0}, "vibrations": {"method": "Our sums over the same harmonic r²SCAN+rVV10 modes and Allen–Feldman diffusivities of our DFT code, with the cells pooled. A participation ratio is 1 where all atoms share a mode's energy equally.", "known_error": "They weren't checked against measurements. In four cells of various glasses, VASP's wavenumbers agreed within about 5 cm⁻¹ (root mean square). So small a cell describes the lowest band poorly, and overstates a localised mode's participation ratio.", "columns": ["per cent of the modes", "their mean diffusivity in mm²/s", "per cent of the conductivity at 300 K", "their mean participation ratio at Γ"], "by_wavenumber_per_cm": {"0 to 100": [0.4, 5.23, 7.5, 0.02], "100 to 200": [3.6, 1.877, 21.0, 0.36], "200 to 300": [9.8, 0.896, 25.1, 0.38], "300 to 400": [12.5, 0.698, 22.6, 0.37], "400 to 500": [10.6, 0.54, 12.9, 0.39], "500 to 600": [10.2, 0.305, 5.8, 0.38], "600 to 700": [10.3, 0.17, 2.7, 0.3], "700 to 800": [11.0, 0.107, 1.4, 0.22], "800 to 900": [9.2, 0.074, 0.7, 0.16], "900 to 1000": [7.8, 0.044, 0.2, 0.12], "1000 to 1100": [4.3, 0.021, 0.1, 0.07], "1100 to 1200": [3.2, 0.011, 0.0, 0.05], "1200 to 1300": [2.0, 0.005, 0.0, 0.04], "1300 to 1400": [1.1, 0.002, 0.0, 0.03], "1400 to 1500": [1.6, 0.012, 0.0, 0.03], "1500 to 1600": [0.4, 0.012, 0.0, 0.05], "2800 to 2900": [0.3, 0.0, 0.0, 0.01], "2900 to 3000": [0.7, 0.001, 0.0, 0.01], "3000 to 3100": [0.6, 0.0, 0.0, 0.01], "3100 to 3200": [0.2, 0.0, 0.0, 0.01]}}, "notes_on_the_results": {"remarks": ["2 of the 6 melts ended with crystallites or stacked layers, and are left out."]}, "run_times": ["r²SCAN+rVV10 relaxation, perturbation theory and Allen–Feldman sums in our DFT code, 4 runs (103 atoms): 375 to 461 s each on 16 vCPUs (AMD EPYC)."]}